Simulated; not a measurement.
{"formula": "LiUO2(AsO4)", "space_group": "P-1", "property": "relaxed structure and formation energy", "method": {"name": "r²SCAN", "program": "dft", "known_error": "On compounds of Pa to Cm in our tests, with or without rVV10, it missed over 50 measured formation enthalpies by 0.07 to 0.08 eV per atom and 147 volumes by 2.2% on average."}, "notes": ["DFT took every step of the relaxation. No distortion of lower symmetry was looked for, except any that an order of spins or orbitals brings, so the crystal may be unstable against one.", "The values with spin–orbit coupling rest on a further run, with no atom moved. All the others leave it out. With Pa to Cm we haven't tested the coupling's effect on the formation energy against measurement, and it can differ much between functionals and between programs.", "The hull is built from a list of measured and predicted phases of these elements, in the same method. Most of those were relaxed by a learned potential and then loosely by DFT, which in a few left the potential's cell as it was.", "In our tests the cohesive energies of Th to Cm missed by up to 1 eV per atom.", "A label such as U1 counts that element's sites, in the structure's order.", "The formation energy is relative to bcc Li, α-U, black As (not its usual form) and O₂ molecules.", "The relaxed crystal is itself among the listed phases, one from the Materials Project.", "Uranium has no stable isotope, so this crystal is radioactive.", "Where empty 5f levels set the gap, that in r²SCAN can be far narrower than a hybrid functional's, and we haven't tested it against measurement.", "With spin–orbit coupling a gap in r²SCAN is usually too narrow, so it needn't be nearer the real one than the gap without."], "values": {"formation_energy_eV_per_atom": -2.414, "energy_above_hull_meV_per_atom": 0, "cohesive_energy_eV_per_atom": 5.41, "band_gap_eV": 2.66, "gap_is_direct": true, "least_direct_gap_eV": 2.66, "density_g_per_cm3": 5.29, "volume_Å3_per_atom": 14.5, "magnetic_order": "none", "formation_energy_with_spin_orbit_eV_per_atom": -2.427, "band_gap_with_spin_orbit_eV": 2.43, "least_direct_gap_with_spin_orbit_eV": 2.45, "dimensions_of_bonding": 3, "is_polar": false, "nearest_neighbours_Å": {"As–O": 1.67, "U–O": 1.79, "Li–O": 2.0}, "neighbours": {"Li": "5 O at 2.00 to 2.33 Å [LiO₅ trigonal bipyramid]", "U1 and U2": "6 O (2 at 1.79 to 1.80 and 4 at 2.21 to 2.37 Å, the nearest two 180° apart) [UO₆ octahedron, uneven bonds, angles 82 to 98°]", "As": "4 O (1 at 1.67, 2 at 1.69 and 1 at 1.70 Å) [AsO₄ tetrahedron]", "O1": "1 U at 1.80 Å and 1 Li at 2.00 Å", "O2, O4 and O5": "1 As at 1.69 to 1.70 Å, 1 Li at 2.07 to 2.12 Å and 1 U at 2.29 to 2.37 Å", "O3": "1 U at 1.79 Å and 1 Li at 2.33 Å", "O6": "1 As at 1.67 Å and 1 U at 2.21 Å"}, "shortest_distances_of_other_pairs_Å": {"Li–U": 3.26}, "lowest_mixture_of_other_formulas": [{"formula": "Li3U7O15(AsO4)5", "space_group": "Pmm2", "share_of_atoms": 0.794, "formation_energy_eV_per_atom": -2.527, "structure_is_from": "the Materials Project"}, {"formula": "Li3AsO4", "space_group": "Pmn2_1", "share_of_atoms": 0.127, "formation_energy_eV_per_atom": -2.087, "structure_is_from": "the Materials Project"}, {"formula": "LiAsO3", "space_group": "R-3", "share_of_atoms": 0.079, "formation_energy_eV_per_atom": -1.716, "structure_is_from": "the Materials Project"}], "energy_above_that_mixture_meV_per_atom": -7}, "structure": {"cell": {"a": 5.044, "b": 5.338, "c": 10.11, "alpha": 89.42, "beta": 97.24, "gamma": 104.84}, "sites": [["Li", "2i", 0.0464, 0.4383, 0.7708], ["U", "1a", 0, 0, 0], ["U", "1h", 0.5, 0.5, 0.5], ["As", "2i", 0.4141, 0.0161, 0.7418], ["O", "2i", 0.1803, 0.4964, 0.3972], ["O", "2i", 0.189, 0.8284, 0.8364], ["O", "2i", 0.2302, 0.308, 0.9747], ["O", "2i", 0.2755, 0.8594, 0.1661], ["O", "2i", 0.286, 0.257, 0.6729], ["O", "2i", 0.4587, 0.8285, 0.6195]], "relaxed_in": "r²SCAN", "before_relaxation": {"source": "a calculated one from the Materials Project", "space_group": "P-1", "cell": {"a": 5.17, "b": 5.436, "c": 10.127, "alpha": 90.31, "beta": 97.37, "gamma": 104.32}, "sites": [["Li", "2i", 0.0529, 0.4477, 0.7707], ["U", "1a", 0, 0, 0], ["U", "1h", 0.5, 0.5, 0.5], ["As", "2i", 0.4246, 0.0232, 0.7426], ["O", "2i", 0.179, 0.4901, 0.3968], ["O", "2i", 0.2013, 0.8404, 0.8385], ["O", "2i", 0.2278, 0.3103, 0.9864], ["O", "2i", 0.2624, 0.8551, 0.1663], ["O", "2i", 0.2986, 0.2653, 0.6739], ["O", "2i", 0.4593, 0.8277, 0.6175]]}}, "notes_on_the_results": {"notes": ["Through its 5 O, Li shares an edge with 1 U, and corners with 3 U and 3 As. Through its 6 O, U1 shares edges with 2 Li, and corners with 2 Li and 4 As. Through its 6 O, U2 shares corners with 4 Li and 4 As. Through its 4 O, As shares corners with 3 Li and 4 U.", "Another structure of this formula, one from the Materials Project in space group P-1 too, lies 2 meV per atom above the crystal, which counts as a tie, and its volume is about 3% smaller.", "No moments survive from a start with parallel spins.", "The band gap is direct, at the zone-boundary point k = (0.5, −0.5, 0). The conduction bands are as low at the zone-boundary point k = (−0.5, 0.5, 0.5), to within 0.01 eV. Here k is in the reciprocal axes of the conventional cell."]}, "run_times": {"relaxation_and_ground_state": ["The learned potential PET-OMat, first guess at the structure, which DFT may not use (18 atoms): 11 s on 4 vCPUs (AMD EPYC).", "r²SCAN single point, 4 runs (18 atoms): from 15 s (40 k-points, spin-polarised) to 23 s (32 k-points, spin-polarised) on 16 vCPUs (AMD EPYC), summing to 75 s.", "r²SCAN single point (18 atoms, 24 k-points): 11 s on 4 vCPUs (AMD EPYC).", "r²SCAN relaxation, 3 runs (18 atoms): from 24 s (24 k-points, 6 steps) to 67 s (32 k-points, 12 steps) on 16 vCPUs (AMD EPYC), summing to 2.0 min.", "r²SCAN single point with band energies (18 atoms, 40 k-points, bands at 101 k-points): 13 s on 16 vCPUs (AMD EPYC).", "r²SCAN single point with band energies (18 atoms, 40 k-points, bands at 17 k-points): 20 s on 4 vCPUs (AMD EPYC).", "r²SCAN+SOC single point with band energies, 2 runs (18 atoms, 24 k-points): 56 s (bands at 12 k-points) and 13 min (with a search for the band edges over many further k-points) on 16 vCPUs.", "Together these used 4.7 vCPU-hours."]}}